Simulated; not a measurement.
{"formula": "Au2Bi2Sb", "space_group": "R-3m", "property": "plasma frequency and Fermi velocity", "method": {"name": "r²SCAN+rVV10", "program": "The DFT code and BoltzTraP2 26.3.1", "known_error": "In our tests on 28 metals, its plasma frequencies missed the measured ones by 13% in the median and were mostly too high, most of all in the magnets Fe and FeSn, at 1.7 and 2.6 times the measured."}, "notes": ["BoltzTraP2 interpolated the bands from 1456 irreducible k-points. The sums over the Fermi surface are at 300 K, without spin–orbit coupling. The plasma frequency is Drude's, unscreened. All electrons are taken to have one mean free path λ, which isn't calculated. Correlations that make electrons heavier are left out."], "values": {"plasma_frequency_eV": 8.19, "rms_fermi_velocity_1e5_m_per_s": 11.2, "resistivity_times_mean_free_path_1e-16_ohm_m2": 8.69, "lowest_plasma_frequency_eV": 7.88, "highest_plasma_frequency_eV": 8.78, "resistivity_times_mean_free_path_along_best_axis_1e-16_ohm_m2": 8.03, "resistivity_times_mean_free_path_along_worst_axis_1e-16_ohm_m2": 9.06}, "structure": {"cell": {"a": 4.187, "c": 25.252}, "sites": [["Au", "6c", 0, 0, 0.393], ["Bi", "6c", 0, 0, 0.2106], ["Sb", "3a", 0, 0, 0]], "relaxed_in": "r²SCAN+rVV10", "starting_structure": "a calculated one from the Alexandria database"}, "ground_state": {"method": "r²SCAN+rVV10", "program": "dft", "energy_above_hull_meV_per_atom": 40, "magnetic_order": "none"}, "notes_on_the_results": {"notes": ["The plasma frequency is 7.88 eV in the ab plane and 8.78 along c, with a root mean square of 8.19. On their own k-mesh, these sums have 0.53 states per eV and atom at the Fermi level.", "The resistivity times λ is 9.06 × 10⁻¹⁶ Ω m² in the ab plane and 8.03 along c, with a harmonic mean of 8.69."]}, "run_times": {"this_property": ["r²SCAN+rVV10 single point with band energies (5 atoms, 432 k-points, bands at 80 k-points): 16 s on 4 vCPUs (AMD EPYC).", "r²SCAN+rVV10 single point with band energies, 6 runs (5 atoms, 432 k-points): from 7 s (bands at 198 k-points) to 16 s (bands at 1,456 k-points) on 16 vCPUs (AMD EPYC), summing to 61 s.", "BoltzTraP2, band interpolation and Boltzmann transport, 4 runs (5 atoms, 7 bands): from 18 s (198 irreducible k-points) to 33 s (1,456 irreducible k-points) on 4 vCPUs (AMD EPYC), summing to 91 s.", "Together these used 23 vCPU-minutes."]}}